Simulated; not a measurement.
{"material": "amorphous SiO₂/largely crystalline HfO₂ with an oxide layer of 50% Dy and 50% Mg", "family": "dipole layers between amorphous silica and largely crystalline hafnia", "design": {"dopant": "Mg", "codopant": "Dy", "share": 50}, "added_cations_1e14_per_cm2": {"Dy": 3.63, "Mg": 3.63}, "method": "Learned potentials made this structure. NEP89 quenched the two films, and PET-MAD relaxed them, and then, with every mass set to 25 u, melted the middle of the stack at 5000 K, held it at 3200 K for 4.5 ps, cooled it to 1400 K in 9 ps and then to 100 K, and relaxed it. r²SCAN in our DFT code at 500 eV (PAW, Γ point, dipole correction) then relaxed it for up to 12 steps, towards 0.12 eV/Å. Atoms tagged 0 stayed where the potentials put them, and those tagged 2 moved as one body. The undoped stacks' and crystalline oxides' values were calculated beforehand in our DFT code, with the same PAW files. A threshold shift is the vacuum step of a blank, which is the same stack with a layer of HfO₂, less this stack's. The learned potential is poor for open 4f shells, so it melted Y in place of Dy, and only the DFT relaxation tells the two apart. There Dy is trivalent, with its 4f electrons held in the core, so their levels are left out of the gap.", "check_against_measurements": "This method missed its check: for six elements, differences between mean shifts were 0.32 V off, where 0.25 was allowed and predicting no change gives 0.44. That supports a large change's direction, and not its size. The other quantities are unchecked. Measured with Dy alone, in other stacks: about −0.25 V from a 1 nm cap, of which an unknown share reached the interface (Van Elshocht et al., Journal of Vacuum Science and Technology B 27, 209, 2009).", "limits": "There is no silicon channel, gate metal or fixed charge, and the layer was put at the interface by hand. The potentials have no explicit long-range electrostatics. PET-MAD's energies favour large dipoles more than r²SCAN's do, so it probably exaggerates differences between layers. The slab's free faces can set its gap. The melt's height is fixed by an assumed volume for each oxide, which the added thickness mostly repeats.", "note": "This is one small glass. Its step scatters from glass to glass by 0.6 to 1.2 V, depending on the layer, so only the mean of many is a prediction. A state's shares are as our DFT code divides it among the atoms, and another division would give other shares.", "caution": "Some of these results are doubtful; see the notes after them.", "zero_of_the_shifts": "The blank only adds HfO₂ to HfO₂, which should shift nothing, yet its vacuum step lies 0.26 ± 0.05 V from that of the stack with no layer, for an unknown cause. So the zero of these shifts is unsure by about that much, and those from the blank were mostly more negative than the measured ones.", "threshold_shift_of_all_cells_V": {"mean": -0.388, "standard_error": 0.078, "cells": 128, "mean_from_the_stack_with_no_layer": -0.124}, "r2SCAN": {"vacuum_step_hafnia_less_silica_eV": -0.832, "slab_gap_eV": 4.498, "highest_filled_state_shares": {"Si": 0.03, "O": 0.95, "Hf": 0.0, "Mg": 0.0, "Dy": 0.01}, "lowest_empty_state_shares": {"Si": 0.01, "O": 0.44, "Hf": 0.54, "Mg": 0.0, "Dy": 0.01}, "threshold_shift_V": -0.946, "largest_force_left_eV_per_angstrom": 0.095, "dopants": {"Dy": {"effective_coordination_number": 4.93, "oxygen_bond_angstrom": 2.239, "share_of_its_oxygens_on_Si": 0.78, "share_of_its_oxygens_on_Hf": 0.33}, "Mg": {"effective_coordination_number": 4.58, "oxygen_bond_angstrom": 2.031, "share_of_its_oxygens_on_Si": 0.42, "share_of_its_oxygens_on_Hf": 0.63}}, "Si_O_Si_bridges": 39, "oxygens_on_one_Si": 18, "O_O_bonds": 0}, "structure_from_the_learned_potentials": {"cell_angstrom": [10.5, 10.5, 29.0], "elements": "Si O O Si O O O O O O O O O O Si O O O O Si O Si O Si O O O Si O O Si O Si Si O O O O O Si O O Si Si Si Si Si O O O O O O Si Si O O O Si Si Si Si O O O O O O Si Si O O O O O Hf O O Hf Hf O O O Hf Hf O Hf O Hf O O Hf O O O O O O O O O O Hf Hf O Hf O Hf Hf Hf O O Hf O O O O O O O O Hf O O O O O O Hf O O Hf O Hf Hf O Hf O Hf Hf Hf O O O O O O Mg O O Mg Mg Dy O O Mg Dy Dy O O O Dy", "tags": "011000001100101101111111010100100110011011101011111001101100001100000110122221121212221222111222221221211121111121112211121121211222111122212122111111111111111111", "positions_angstrom": [[5.218, 5.362, 8.164], [8.194, 1.85, 14.984], [9.207, 6.173, 10.227], [4.324, 3.213, 6.275], [1.137, 1.319, 6.091], [6.629, 0.207, 6.293], [0.399, 10.289, 8.245], [4.559, 6.758, 7.605], [0.699, 4.568, 9.727], [0.057, 10.489, 15.095], [2.836, 3.386, 5.633], [2.194, 7.564, 6.821], [0.944, 8.71, 10.208], [7.838, 1.337, 8.411], [1.774, 3.302, 9.542], [4.82, 4.086, 12.036], [4.456, 1.588, 6.404], [8.953, 9.414, 9.773], [5.18, 8.378, 12.838], [8.65, 10.229, 11.175], [5.277, 5.263, 9.759], [4.502, 9.708, 9.63], [3.728, 10.396, 10.899], [8.819, 3.248, 15.552], [0.028, 6.51, 5.672], [2.185, 1.715, 15.216], [10.154, 7.907, 7.826], [4.888, 3.818, 10.445], [5.563, 3.87, 5.399], [4.366, 4.037, 7.698], [1.032, 1.041, 14.272], [4.326, 9.26, 6.452], [7.028, 4.199, 6.101], [9.619, 4.889, 9.3], [4.6, 7.988, 15.367], [3.38, 8.829, 8.817], [7.637, 2.713, 6.309], [5.618, 8.674, 10.25], [9.568, 4.447, 14.773], [1.472, 2.885, 6.37], [2.234, 4.616, 12.886], [7.155, 6.949, 11.732], [6.365, 8.346, 11.654], [0.607, 7.782, 6.503], [3.767, 4.455, 13.211], [0.201, 0.11, 6.624], [4.135, 7.547, 13.881], [9.578, 6.928, 12.941], [0.21, 2.131, 13.489], [6.119, 2.784, 10.052], [4.353, 2.226, 16.61], [1.792, 2.91, 7.961], [9.182, 0.542, 6.312], [8.618, 6.184, 11.788], [7.683, 2.289, 9.734], [9.522, 5.233, 7.722], [8.661, 3.581, 9.543], [3.339, 3.468, 10.03], [10.381, 8.952, 9.058], [7.81, 1.194, 6.809], [5.103, 0.162, 6.845], [3.623, 8.076, 7.392], [1.115, 2.212, 10.504], [8.243, 1.297, 10.901], [5.194, 0.178, 8.453], [0.514, 9.245, 5.788], [6.644, 5.122, 7.396], [0.252, 3.848, 5.896], [9.777, 5.136, 6.135], [3.801, 1.938, 15.134], [8.604, 4.644, 12.184], [8.309, 4.967, 5.413], [2.415, 1.959, 18.854], [5.515, 8.354, 21.776], [5.516, 5.635, 21.592], [2.018, 6.89, 23.174], [2.017, 5.636, 21.592], [0.241, 9.496, 20.024], [9.146, 5.759, 19.435], [5.513, 1.634, 23.165], [5.518, 2.195, 19.083], [3.763, 0.341, 23.53], [3.826, 4.483, 19.928], [7.264, 9.472, 22.062], [0.265, 4.227, 22.08], [2.012, 3.109, 21.783], [3.753, 8.349, 18.137], [7.261, 2.782, 23.599], [9.012, 1.634, 23.168], [9.014, 3.113, 21.787], [7.374, 9.633, 16.052], [3.837, 3.18, 18.288], [0.189, 7.66, 15.542], [7.264, 8.036, 23.596], [2.008, 0.386, 21.579], [9.018, 5.64, 21.598], [9.011, 0.387, 21.579], [2.017, 8.356, 21.776], [7.423, 6.884, 15.727], [0.262, 2.781, 23.601], [5.513, 0.383, 21.578], [5.085, 9.868, 17.636], [3.764, 4.224, 22.072], [1.721, 0.167, 19.464], [0.466, 4.388, 19.941], [5.627, 5.93, 19.481], [3.766, 8.038, 23.594], [2.122, 5.768, 19.393], [8.833, 0.476, 16.302], [0.452, 3.064, 18.304], [7.444, 6.941, 19.325], [5.469, 4.592, 17.863], [5.515, 6.888, 23.175], [5.549, 7.203, 17.708], [2.319, 6.972, 17.63], [3.766, 9.783, 19.834], [7.261, 0.34, 23.535], [3.768, 5.593, 23.547], [7.374, 9.566, 11.96], [7.229, 9.744, 19.856], [4.125, 3.376, 14.388], [3.765, 9.473, 22.058], [7.142, 4.442, 19.921], [0.388, 6.863, 19.342], [7.266, 5.593, 23.552], [4.393, 5.902, 13.897], [9.016, 8.359, 21.784], [9.327, 9.338, 17.687], [7.636, 7.989, 17.414], [5.515, 3.108, 21.78], [0.273, 5.594, 23.555], [2.011, 1.634, 23.166], [9.967, 2.526, 16.556], [5.614, 0.236, 19.378], [7.197, 3.216, 18.213], [9.226, 6.697, 17.516], [0.266, 9.474, 22.06], [0.26, 0.34, 23.535], [9.018, 6.891, 23.18], [0.452, 7.974, 17.506], [7.264, 4.227, 22.077], [9.089, 4.008, 18.426], [3.762, 2.782, 23.596], [0.269, 8.037, 23.594], [2.727, 8.132, 13.41], [4.478, 0.592, 14.484], [7.846, 1.313, 17.997], [5.468, 9.841, 15.69], [1.857, 0.092, 13.173], [2.116, 4.313, 17.878], [3.763, 10.047, 12.903], [9.237, 6.353, 15.08], [1.416, 0.186, 10.953], [1.974, 9.471, 17.836], [9.967, 10.1, 12.1], [9.06, 0.029, 19.503], [0.109, 4.023, 12.725], [5.693, 5.751, 15.946], [7.475, 3.929, 16.3], [0.022, 1.312, 19.045], [3.85, 7.04, 19.68], [0.49, 8.607, 13.574]]}, "structure_after_r2SCAN": {"cell_angstrom": [10.5, 10.5, 29.0], "elements": "Si O O Si O O O O O O O O O O Si O O O O Si O Si O Si O O O Si O O Si O Si Si O O O O O Si O O Si Si Si Si Si O O O O O O Si Si O O O Si Si Si Si O O O O O O Si Si O O O O O Hf O O Hf Hf O O O Hf Hf O Hf O Hf O O Hf O O O O O O O O O O Hf Hf O Hf O Hf Hf Hf O O Hf O O O O O O O O Hf O O O O O O Hf O O Hf O Hf Hf O Hf O Hf Hf Hf O O O O O O Mg O O Mg Mg Dy O O Mg Dy Dy O O O Dy", "tags": "011000001100101101111111010100100110011011101011111001101100001100000110122221121212221222111222221221211121111121112211121121211222111122212122111111111111111111", "positions_angstrom": [[5.218, 5.362, 8.164], [8.507, 1.458, 14.541], [9.217, 6.143, 10.143], [4.324, 3.213, 6.275], [1.137, 1.319, 6.091], [6.629, 0.207, 6.293], [0.399, 10.289, 8.245], [4.559, 6.758, 7.605], [0.755, 4.596, 9.712], [0.35, 10.173, 14.863], [2.836, 3.386, 5.633], [2.194, 7.564, 6.821], [0.952, 8.707, 10.202], [7.838, 1.337, 8.411], [1.817, 3.321, 9.52], [4.904, 4.003, 11.992], [4.456, 1.588, 6.404], [8.946, 9.395, 9.747], [5.328, 8.224, 12.859], [8.682, 10.191, 11.17], [5.28, 5.252, 9.755], [4.529, 9.687, 9.604], [3.75, 10.43, 10.808], [9.169, 2.824, 15.134], [0.028, 6.51, 5.672], [2.497, 1.399, 15.055], [10.154, 7.907, 7.826], [4.934, 3.782, 10.402], [5.563, 3.87, 5.399], [4.366, 4.037, 7.698], [1.305, 0.777, 14.12], [4.326, 9.26, 6.452], [7.028, 4.199, 6.101], [9.66, 4.856, 9.272], [4.438, 8.03, 15.253], [3.38, 8.829, 8.817], [7.637, 2.713, 6.309], [5.622, 8.646, 10.265], [9.89, 4.083, 14.436], [1.472, 2.885, 6.37], [2.311, 4.477, 12.782], [7.219, 6.844, 11.65], [6.446, 8.246, 11.62], [0.607, 7.782, 6.503], [3.829, 4.345, 13.154], [0.201, 0.11, 6.624], [4.181, 7.378, 13.803], [9.7, 6.787, 12.77], [0.585, 1.882, 13.252], [6.178, 2.783, 10.004], [4.841, 1.773, 16.241], [1.792, 2.91, 7.961], [9.182, 0.542, 6.312], [8.678, 6.067, 11.708], [7.733, 2.265, 9.735], [9.522, 5.233, 7.722], [8.771, 3.508, 9.521], [3.378, 3.428, 10.006], [10.381, 8.952, 9.058], [7.81, 1.194, 6.809], [5.103, 0.162, 6.845], [3.623, 8.076, 7.392], [1.104, 2.282, 10.511], [8.26, 1.261, 10.905], [5.194, 0.178, 8.453], [0.514, 9.245, 5.788], [6.644, 5.122, 7.396], [0.252, 3.848, 5.896], [9.777, 5.136, 6.135], [4.094, 1.678, 14.836], [8.68, 4.52, 12.071], [8.309, 4.967, 5.413], [2.759, 1.505, 18.372], [5.887, 7.882, 21.285], [5.888, 5.163, 21.1], [2.39, 6.417, 22.682], [2.389, 5.164, 21.1], [0.626, 8.998, 19.481], [9.447, 5.314, 18.942], [5.885, 1.162, 22.674], [5.853, 1.745, 18.701], [4.135, -0.131, 23.038], [4.182, 4.052, 19.465], [7.636, 9.0, 21.571], [0.637, 3.755, 21.588], [2.384, 2.637, 21.292], [4.094, 7.907, 17.471], [7.634, 2.309, 23.108], [9.384, 1.162, 22.676], [9.387, 2.64, 21.295], [7.65, 9.212, 15.506], [4.187, 2.733, 17.892], [0.512, 7.358, 15.203], [7.636, 7.564, 23.104], [2.38, -0.086, 21.087], [9.391, 5.168, 21.106], [9.384, -0.085, 21.087], [2.389, 7.884, 21.284], [7.708, 6.441, 15.233], [0.635, 2.309, 23.109], [5.885, -0.089, 21.086], [5.574, 9.384, 17.208], [4.137, 3.752, 21.58], [2.111, -0.289, 18.978], [0.822, 3.922, 19.457], [5.939, 5.502, 18.99], [4.138, 7.566, 23.103], [2.457, 5.344, 18.892], [9.065, 0.048, 15.898], [0.816, 2.609, 17.852], [7.729, 6.5, 18.83], [5.833, 4.101, 17.429], [5.888, 6.416, 22.683], [5.866, 6.653, 17.104], [2.56, 6.547, 17.17], [4.127, 9.34, 19.334], [7.634, -0.133, 23.043], [4.14, 5.12, 23.055], [7.426, 9.485, 11.941], [7.599, 9.274, 19.411], [4.266, 3.242, 14.291], [4.138, 9.0, 21.567], [7.508, 3.999, 19.459], [0.688, 6.39, 18.906], [7.638, 5.121, 23.061], [4.49, 5.748, 13.872], [9.388, 7.887, 21.293], [9.55, 8.937, 17.248], [7.859, 7.562, 16.903], [5.887, 2.636, 21.289], [0.645, 5.121, 23.064], [2.384, 1.162, 22.675], [10.297, 2.091, 16.121], [5.989, -0.224, 18.936], [7.519, 2.763, 17.811], [9.508, 6.299, 17.051], [0.639, 9.002, 21.569], [0.632, -0.133, 23.044], [9.39, 6.419, 22.689], [0.743, 7.623, 17.176], [7.637, 3.754, 21.586], [9.43, 3.56, 17.956], [4.135, 2.31, 23.104], [0.642, 7.565, 23.102], [2.848, 7.827, 13.074], [4.76, 0.436, 14.032], [8.138, 0.861, 17.584], [5.75, 9.658, 15.256], [2.063, -0.184, 13.004], [2.491, 3.868, 17.412], [3.906, 9.808, 12.669], [9.601, 6.0, 14.797], [1.436, 0.208, 10.935], [2.328, 9.074, 17.32], [10.026, 10.062, 12.036], [9.422, -0.438, 19.038], [0.271, 3.733, 12.365], [6.17, 5.048, 15.466], [7.802, 3.476, 15.884], [0.378, 0.868, 18.606], [4.2, 6.602, 19.092], [0.675, 8.365, 13.299]]}, "notes_on_the_results": {"known_limit": "Where our DFT code holds a lanthanide's 4f shell in the core, it uses pslibrary's PAW files with an added f projector. That projector was set by agreement with VASP, so a repeat in VASP isn't wholly independent. "}, "run_times": ["melt and quench of 2 cells with the learned potential PET-MAD, 64 runs (162 atoms): 2,444 to 7,464 s each on 4 vCPUs (AMD EPYC, Intel Xeon).", "r²SCAN relaxation in our DFT code, 128 runs (162 atoms): 111 to 1,557 s each on 16 vCPUs (AMD EPYC, Intel Xeon).", "HSE06 single point in our DFT code, 4 runs (162 atoms): 434 to 1,188 s each on 16 vCPUs (AMD EPYC, Intel Xeon)."]}